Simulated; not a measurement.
{"formula": "Li2Cr2O7·2H2O", "space_group": "C2/c", "property": "band gap", "method": {"name": "HSE06, without phonons or spin–orbit coupling, but for the values that name the coupling", "program": "dft", "known_error": "We have no test on chromates, and in our tests on 35 oxides of other early transition metals with wide gaps, HSE06 lay 1.0 eV above the measured edge of absorption on average."}, "notes": ["The chromate ion also absorbs light below this gap, by an excitation within the ion, so the gap is no edge of absorption.", "Coordinates of k are in the reciprocal axes of the conventional cell."], "caution": "The crystal's structure or ground state is in some doubt; see the notes after the results.", "structure": {"cell": {"a": 7.443, "b": 7.714, "c": 12.672, "beta": 95.91}, "sites": [["Li", "4c", 0.25, 0.25, 0], ["Li", "4e", 0, 0.7333, 0.25], ["Cr", "8f", 0.1283, 0.366, 0.3602], ["O", "4e", 0, 0.4645, 0.25], ["O", "8f", 0.0053, 0.298, 0.0584], ["O", "8f", 0.1027, 0.1164, 0.8697], ["O", "8f", 0.2456, 0.208, 0.3192], ["O", "8f", 0.2388, 0.0125, 0.0861], ["H", "8f", 0.0025, 0.0671, 0.6013], ["H", "8f", 0.1706, 0.0143, 0.8513]], "relaxed_in": "r²SCAN", "starting_structure": "a calculated one from the Materials Project"}, "values": {"band_gap_eV": 4.1, "gap_type": "indirect", "valence_top_at": "Γ", "conduction_bottom_at": "zone-boundary point k = (0, 1, 0)", "least_direct_gap_eV": 4.22, "least_direct_gap_at": "Γ", "band_gap_with_spin_orbit_eV": 4.1}, "ground_state": {"method": "r²SCAN", "program": "dft", "energy_above_hull_meV_per_atom": 0, "band_gap_eV": 2.9, "magnetic_order": "none"}, "notes_on_the_results": {"notes": ["Spin–orbit coupling doesn't change the gap in r²SCAN on this structure, and so is taken not to change HSE06's.", "The remaining notes are on the crystal's structure and ground state.", "Learned potentials relaxed some other structures of this formula and put them higher, and DFT didn't calculate them, so one may still be lower."]}, "run_times": {"this_property": ["HSE06 single point with band energies (34 atoms, 30 k-points, bands at 4 k-points): 48 s on 16 vCPUs (AMD EPYC).", "r²SCAN+SOC single point with band energies (34 atoms, 30 k-points, with a search for the band edges over many further k-points): 23 s on 16 vCPUs (AMD EPYC).", "Together these used 19 vCPU-minutes.", "Of these, the runs added for a study of the band edges with spin–orbit coupling (methods run: r²SCAN+SOC) used 6.1 vCPU-minutes.", "A calculation may also rest on runs that weren't added for it."]}}